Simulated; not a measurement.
{"formula": "Mn3Pd5", "space_group": "P4/mmm", "property": "magnetic ground state among collinear orders", "method": {"name": "r²SCAN", "program": "dft", "known_error": "On metals of V to Ni other than oxides and halides in our tests, it told rightly whether a magnet has a net moment or is an antiferromagnet in 82 of 96, made strong magnets' net moments 14% too large on average, and gave moments to 13 of 22 that have no magnetic order. Its competing phases and elements may have used any of our builds. Put on one zero, their energies agreed within 0.13 meV per atom in nine of ten, but about one magnetic run in fifty ended in another state."}, "notes": ["The moments are spins alone, and a site's is that within a sphere whose radius is about 0.4 of its atom's shortest bond.", "A label such as Mn1 counts that element's sites, in the structure's order.", "Plain r²SCAN's moments in the antiferromagnetic metals that we tested were about right where the measured ones are large, but 1 to 2 μB too high where those are about 2 μB or less. Plain r²SCAN also gives moments, small or large, to many metals that have no magnetic order.", "r²SCAN's large moments on Mn made several metals' volumes over 5% too large in our tests."], "caution": "Some of these results are doubtful; see the notes after them.", "values": {"magnetic_order": "antiferromagnetic", "kind_of_order_is_decided_in_this_method": true, "net_moment_μB_per_formula_unit": 0.0, "site_moments_μB": {"Mn1": [4.07, -4.07], "Mn2": [4.08, -4.08]}, "list_of_orders": [{"order": "the ground state's order (spins opposed in all of the Mn1–Mn1 pairs at 2.84 Å, none of the Mn2–Mn2 pairs at 3.65 Å and half of the Mn1–Mn2 pairs at 5.83 Å)", "energy_meV_per_magnetic_atom": -185}, {"order": "spins opposed in all of the Mn1–Mn1 pairs at 2.84 Å, all of the Mn2–Mn2 pairs at 3.65 Å and half of the Mn1–Mn2 pairs at 5.83 Å", "energy_meV_per_magnetic_atom": -138}, {"order": "spins opposed in half of the Mn1–Mn1 pairs at 2.84 Å, none of the Mn2–Mn2 pairs at 3.65 Å and half of the Mn1–Mn2 pairs at 5.83 Å", "energy_meV_per_magnetic_atom": -67}, {"order": "parallel spins", "energy_meV_per_magnetic_atom": 0}]}, "structure": {"cell": {"a": 2.844, "c": 14.604}, "sites": [["Mn", "1a", 0, 0, 0], ["Mn", "2h", 0.5, 0.5, 0.375], ["Pd", "1b", 0, 0, 0.5], ["Pd", "2g", 0, 0, 0.2563], ["Pd", "2h", 0.5, 0.5, 0.1202]], "relaxed_in": "r²SCAN", "starting_structure": "a calculated one from the Alexandria database"}, "ground_state": {"method": "r²SCAN", "program": "dft", "energy_above_hull_meV_per_atom": 20}, "notes_on_the_results": {"notes": ["By their coarse meshes of k-points, the list's energies can be several meV off.", "Another structure of this formula, one from the Materials Project in space group Cmmm, lies 18 meV per atom below the crystal.", "Spins are opposed in all of the Mn1–Mn1 pairs at 2.84 Å and in all of the Mn2–Mn2 pairs at 2.84 Å. The spins form alternating (110) layers, 2.0 Å apart.", "This is the lowest state found from 16 collinear starts. The list's distances and energies, per Mn, are from rougher runs with fewer k-points, on one structure close to the final one. With the two compared states relaxed and with the full k-points, this state lies 154 meV per Mn below parallel spins. The list leaves out further states, from +0.5 up.", "In its magnetic order, a distortion strains the crystal by up to 0.3%, which is averaged out in the structure that is given."]}}